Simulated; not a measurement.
{"formula": "Cu2MgO4", "space_group": "I4_1/a", "property": "point defect", "of": {"defect": "Al on Mg's site"}, "method": {"name": "r²SCAN supercell at one k-point, searched from several starting structures in PBEsol, corrected for its size, and set against HSE06's band edges", "program": "VASP 6.6.1, with our DFT code for the band edges and the permittivity, and pydefect 0.10.1 for the correction", "known_error": "Twenty donors' levels were 0.15 eV from measured ones on average, but the seven deeper than 0.1 eV were 0.4 off and the worst 1.4; formation energies were 0.5 eV off for Schottky and Frenkel pairs, nearly all in halides, and a like calculation of neutral oxygen vacancies was 0.8 eV off."}, "notes": ["Charges from +1 to −1 were calculated, in a supercell of 84 atoms whose images lie 9.7 Å apart. There, at one mean-value k-point, away from Γ, VASP relaxed eleven defect structures with PBEsol, and then, with r²SCAN, the best at each charge that the defect held. A relaxation stops, often at its first step in the second functional, once it is predicted to gain under 4 meV more in the first or 8 meV in the second, and that gain is counted. One that runs out of steps may have up to 50 meV left. The size correction (after Kumagai and Oba) uses a static permittivity of 11 to 24 by axis.", "Only the nearest neighbours are listed, so longer bonds may be left out.", "The remaining notes are on the crystal's structure and ground state.", "In our tests on oxides and fluorides of Cu or Ag that is beyond divalent, the gap in r²SCAN was typically 45 to 65% narrower than HSE06's, which may itself be too wide."], "caution": "Some of these results are doubtful; see the notes after them.", "values": {"host_band_gap_eV": 2.12, "stable_charges": [1, 0], "transition_levels": [{"charges": "+1/0", "above_valence_band_eV": 2.0, "below_conduction_band_eV": 0.12, "kind": "shallow donor"}], "formation_energy_with_fermi_level_at_valence_band_top_eV": {"+1": -0.21, "0": 1.79}, "formation_energy_with_fermi_level_in_mid_gap_eV": 0.85, "growth_for_these_energies": {"chemical_potentials_from_elements_at_0_K_eV": {"Al": -8.42, "Mg": -5.95}, "in_equilibrium_with": ["the phases into which the crystal would decompose, in its place", "solid MgO from the Materials Project", "solid MgAl₂O₄ from the Materials Project"]}}, "structure": {"origin_choice": 2, "cell": {"a": 5.368, "c": 9.313}, "sites": [["Cu", "8c", 0, 0, 0], ["Mg", "4b", 0, 0.25, 0.625], ["O", "16f", 0.1569, 0.0468, 0.8272]], "relaxed_in": "r²SCAN", "starting_structure": "a calculated one from the Materials Project"}, "ground_state": {"method": "r²SCAN", "program": "our DFT code", "energy_above_hull_meV_per_atom": 12, "magnetic_order": "none"}, "notes_on_the_results": {"notes": ["Aligned by the mean electrostatic potential, HSE06's valence-band top lies 0.93 eV below r²SCAN's, and its conduction-band bottom 0.33 eV above r²SCAN's, whose gap is 0.86 eV with the supercell's settings. Unless it is said below, a deep level stays put while those edges move, so its depth changes by that edge's shift.", "The level (+1/0) is shallow: no deeper state of its electron was found by a search that began in PBEsol, and a hydrogen-like model with a calculated band mass of 1.9 free-electron masses binds it by roughly 0.12 eV.", "At a charge of +1, it has 6 O at 1.97 to 2.07 Å, where Mg had 8 O at 2.19 to 2.33 Å (of which 2 O are now 2.55 Å away).", "By these energies the crystal can't form from O₂ at 1000 K and 1 bar (−1.10 eV for O), so, of the growths that its competing phases allow, the one that needs the least of that gas is taken, whether or not it is the best. These energies put the crystal 10 meV per atom above its competing phases of other formulas, which is within the functional's error, so it is taken as level with them, which narrows the chemical potentials' range or fixes them.", "At a charge of −1 the extra electrons spread widely from each of the search's usual starting structures that settled in PBEsol, whose conduction band lies too low. So four distorted starting structures were relaxed again at a k-point where that band lies 0.20 eV higher. None gave a settled structure with those electrons localised in the gap. A DX centre isn't ruled out.", "With the Fermi level less than 0.21 eV above the valence-band top its energy is below zero, so it would form until it had pushed the Fermi level back.", "The remaining notes are on the crystal's structure and ground state.", "The crystal's relaxation moved far from the starting structure."]}, "run_times": {"this_property": ["Our DFT code, r²SCAN single point (14 atoms, 75 k-points): 6 s on 4 vCPUs (AMD EPYC).", "Our DFT code, HSE06 single point with band energies (14 atoms, 5×5×5 k-mesh, bands at 1 k-point): 52 s on 16 vCPUs (AMD EPYC).", "Our DFT code, r²SCAN single point with band energies (14 atoms, 128 k-points, bands at 4 k-points): 9 s on 4 vCPUs (AMD EPYC).", "Our DFT code, r²SCAN DFPT Γ-point phonons, permittivity and Born charges with their ground state (14 atoms, 6×6×6 k-mesh, further k-points of its own for the field's response): 41 s on 16 vCPUs (AMD EPYC).", "pydefect, finite-size charge corrections, 9 runs: 3 s each on 4 vCPUs (AMD EPYC), summing to 27 s.", "Its runs, timed or not, include those on the perfect crystal, and any on an element, but not those behind its hull of competing phases."]}}